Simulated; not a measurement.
{"series": "Guests making the same hops into vacancies of amorphous W₃₆Si₁₄N₅₀, in which only the guest changes", "guest": "Ga", "host": "amorphous W₃₆Si₁₄N₅₀", "what": "One Ga atom on a site of W, hopping into a vacancy of that site's element beside it. A real glass needn't diffuse by vacancies, which can close up, above all when it's warm.", "method": "Plane-wave PAW DFT in our DFT code, in neutral cells at the host's own lattice, with a Gaussian smearing of 0.1 eV and no vibrational terms. r²SCAN relaxed the atoms to about 0.025 eV/Å, and ran climbing-image elastic bands to 0.06, at the one k-point (¼, ¼, ¼) and without the program's default test that a top has only one unstable direction. Its energies are single points with a search for lower electronic states, on a shifted 2×2×2 mesh, with a smooth cutoff centred on 510 eV, and are extrapolated to no smearing. PBEsol and RPBE have the same structures, scaled to the host's volume in that functional, with no relaxation or search of their own, so a very low barrier can come out negative. They start from r²SCAN's state, or for a foreign guest from V to Ni afresh, with a moment on it.", "search": "The learned potential PET-MAD-S 1.6 tried 24 random vacancies, each with up to three of its nearest like atoms. 24 stayed open at both ends of a hop with a barrier, and each took its easiest such hop. r²SCAN ran 12 of them for the host's own atom, and these are among those that it confirmed. So they aren't a fair sample of all its sites, and probably favour that atom over a guest. A guest starts from that atom's band. The potential also relaxed three bowed paths for it, and r²SCAN ran the lowest that went another way, if that was about as low. Other neighbours' hops, and the vacancy's way back round the guest, weren't tried.", "definitions": "The substitution energy is that of exchanging a host atom for the guest, with both elements as reservoirs. It and the binding count from any lower state to which the host relaxed once its atom was put back (host_settled_by_eV). A vacancy's formation energy is against its own element too. The binding is positive where the guest makes the vacancy cheaper to form. The barrier is the path's top over its start. The activation over the host's own atom is the guest's barrier, less that atom's on the same hop and less the binding. An element's reference is its crystal, relaxed in each functional: orthorhombic (α) Ga; body-centred cubic W. A rate is (kT/h) exp(−barrier/kT), with that prefactor assumed, for a guest that is already at the start. It ignores the hop back, and so is no rate of diffusion. Neighbours lie within 0.45 Å of the sum of the two covalent radii. Charges and volumes are Bader's, and are null where the program warned of unstable basins at or beside the guest, and for Be, whose charges proved erratic. Moments are Hirshfeld's, and in a host that is otherwise no magnet a small one on the cell alone may be an artefact. atoms_near lists those within 3.6 Å of the guest, by their x, y and z from it in Å. band is at the one k-point, and gives each image's distance of the guest from its start in Å, and its energy in eV. Of the other bands, an unfinished one was usually stopped as too high, so its top is no saddle, and one to no well ends under 0.05 eV below its top. band's_warnings are the program's own codes. estimated_change_at_a_relaxed_volume_eV comes from the pressures and the bulk modulus, and isn't included in any value.", "lab_check": "This sort of host hasn't been checked. In metallic glasses, changes between guests in the main method's mean activation over the host's own atom missed those in measured activation energies of diffusion by 105% of their size.", "known_errors": "Sites differ, and one guest's barriers in one host scatter by a median 60% of their mean. A missed path leaves a barrier too high. Twice as many bowed paths from another seed moved 48 barriers by a mean of 0.000 eV (0.0% of their mean size). Going from the one k-point to the mesh moved 1309 barriers of voids and vacancies by a mean of 0.05 eV (5% of their mean size), and a 3×3×3 mesh then moved 16 voids' barriers by a mean of 0.02 eV (1% of their mean size). VASP's r²SCAN, on the same structures, differed from 23 barriers by a mean of 0.005 eV (0.5% of their mean size). The test of a top's order left 13 voids' barriers unchanged, 12 of them in metallic glasses. Three more, in trial cells of nitrides, gave no comparison, as the repeat found a lower start. No larger cell was tried.", "the_host": {"cells": "3 periodic cells with no surface, chosen from four or five for a low energy and no strong Bragg peak, though so small a cell can be partly ordered or demixed. Learned potentials quenched them from the melt (NEP89, under 1 GPa, at about 100 K/ps; PET-MAD-S 1.6 at about 200 K/ps), with springs to keep hot anions from pairing. The learned PET-MAD-S 1.6 annealed each briefly and kept whichever of 410 or more local disturbances, swaps of unlike atoms among them, lowered it, and r²SCAN relaxed it to about zero stress. Such a glass can still settle further, and a deposited film can be more porous, less pure or crystalline.", "atoms_in_a_cell": {"N": 56, "Si": 16, "W": 40}, "in_r²SCAN_without_spin": {"density_g_cm3": 10.64, "one_cell's_rough_bulk_modulus_GPa": 210, "states_at_the_Fermi_level_per_eV_and_atom": 0.23}}, "over_the_hops": {"on_W_sites": {"substitution_energy_eV": {"count": 4, "mean": {"r²SCAN": 0.12, "PBEsol": 0.24, "RPBE": 0.2}, "r²SCAN's_range": [-0.13, 0.44], "r²SCAN's_standard_error": 0.15, "methods'_agreement_beyond_0.05_eV": {"on_each_member's_sign": {"agree": 2, "disagree": 0, "too_close_to_tell": 2}, "on_each_pair's_order": {"agree": 5, "disagree": 1}}}, "barrier_eV": {"count": 3, "mean": {"r²SCAN": 0.46, "PBEsol": 0.42, "RPBE": 0.46}, "r²SCAN's_range": [0.11, 0.93], "r²SCAN's_standard_error": 0.24, "methods'_agreement_beyond_0.05_eV": {"on_each_member's_sign": {"agree": 2, "disagree": 0, "too_close_to_tell": 1}, "on_each_pair's_order": {"agree": 3, "disagree": 0}}}, "activation_over_the_host's_own_atom_eV": null}}, "hops": [{"hop": 1, "cell": 1, "between_sites_of": "W", "no_binding": "The guest's places with and without the vacancy are 1.1 Å apart, so the difference between two sites might count as binding.", "barrier_eV": {"r²SCAN": 0.11, "PBEsol": 0.01, "RPBE": 0.17}, "end_over_start_eV": {"r²SCAN": 0.03, "PBEsol": -0.03, "RPBE": 0.22}, "substitution_energy_eV": {"r²SCAN": -0.13, "PBEsol": -0.03, "RPBE": -0.1}, "log10_of_the_hop's_rate_per_s": {"100 °C": {"r²SCAN": 11.5, "PBEsol": 12.7, "RPBE": 10.5, "spread": 2.2}, "400 °C": {"r²SCAN": 12.4, "PBEsol": 13.0, "RPBE": 11.8, "spread": 1.2}}, "in_r²SCAN": {"with_no_vacancy": {"distance_from_the_site_Å": 0.2, "neighbours": {"N": {"count": 2, "shortest_Å": 2.07, "mean_Å": 2.08}, "Si": {"count": 1, "shortest_Å": 2.78, "mean_Å": 2.78}, "W": {"count": 4, "shortest_Å": 2.58, "mean_Å": 2.74}}, "charge_e": 0.77, "volume_Å³": 12.9, "moment_μB": 0.0}, "at_the_start": {"neighbours": {"Si": {"count": 2, "shortest_Å": 2.49, "mean_Å": 2.54}, "W": {"count": 3, "shortest_Å": 2.73, "mean_Å": 2.97}}, "charge_e": 0.36, "volume_Å³": 17.7, "moment_μB": 0.0, "atoms_near": "Si 0.64 1.56 1.84; Si 0.73 -0.94 -2.30; N -0.79 -2.49 0.46; W -2.40 -1.24 0.43; N 1.24 1.73 -1.97; Si 2.53 1.06 -1.05; W 2.48 -1.44 -0.64; N 0.80 2.85 0.87; W -2.07 0.94 2.30; N -2.23 -1.76 -1.70; W 0.69 -3.18 -0.73; W -1.43 0.02 -3.03; N 2.68 -1.51 1.33; N -2.06 2.46 1.03; N -3.36 0.33 -0.20; N 1.83 0.81 2.85; N -2.27 -1.04 2.44; N -2.36 1.85 -1.96"}, "at_the_top": {"neighbours": {"N": {"count": 1, "shortest_Å": 2.15, "mean_Å": 2.15}, "Si": {"count": 2, "shortest_Å": 2.59, "mean_Å": 2.68}, "W": {"count": 2, "shortest_Å": 2.93, "mean_Å": 2.98}}, "charge_e": 0.73, "volume_Å³": 15.6, "moment_μB": 0.0, "atoms_near": "N 1.38 0.90 -1.39; N 0.98 1.89 1.24; Si 0.80 0.70 2.37; N -2.13 1.04 -1.41; Si 0.97 -1.82 -1.83; Si 2.78 0.21 -0.52; W -1.23 -0.86 -2.51; N -1.88 1.66 1.55; W -2.11 -1.98 0.88; N -3.20 -0.48 0.25; W -1.85 0.13 2.84; N -0.53 -3.28 0.93; N -2.01 -2.55 -1.19; Si 1.44 2.52 -1.94"}, "moving_most_across_the_top": "the guest", "at_the_end": {"neighbours": {"N": {"count": 3, "shortest_Å": 2.13, "mean_Å": 2.19}, "Si": {"count": 1, "shortest_Å": 2.68, "mean_Å": 2.68}, "W": {"count": 2, "shortest_Å": 2.94, "mean_Å": 3.02}}, "charge_e": 1.02, "volume_Å³": 13.8, "moment_μB": 0.0}, "jump_Å": 1.45, "neighbours_left_behind": 3, "other_atoms_that_moved_over_1_Å": [], "band": [[0.0, 0.0], [0.1, 0.02], [0.3, 0.02], [0.5, 0.02], [0.9, 0.04], [1.0, 0.05], [1.1, 0.05], [1.3, -0.01], [1.4, -0.02]], "moved_with_spin": false, "rise_in_the_cell's_pressure_from_start_to_top_GPa": -0.76, "estimated_change_at_a_relaxed_volume_eV": {"barrier": 0.05}}}, {"hop": 2, "cell": 1, "between_sites_of": "W", "no_barrier": "From both sites the guest relaxed to within 1 Å of one place, so it makes no hop between them.", "substitution_energy_eV": {"r²SCAN": 0.44, "PBEsol": 0.7, "RPBE": 0.55}, "in_r²SCAN": {"with_no_vacancy": {"distance_from_the_site_Å": 0.2, "neighbours": {"N": {"count": 4, "shortest_Å": 1.96, "mean_Å": 2.01}, "W": {"count": 5, "shortest_Å": 2.83, "mean_Å": 3.06}}, "charge_e": 1.54, "volume_Å³": 9.6, "moment_μB": 0.0}, "at_the_start": {"neighbours": {"N": {"count": 4, "shortest_Å": 1.92, "mean_Å": 1.98}, "W": {"count": 4, "shortest_Å": 3.11, "mean_Å": 3.19}}, "charge_e": 1.71, "volume_Å³": 8.9, "moment_μB": 0.0, "cell's_moment_μB": 0.6, "atoms_near": "N 0.00 -1.92 -0.09; N -1.84 0.34 -0.47; N 0.40 1.16 -1.56; N 1.81 0.72 0.69; N -1.21 -0.06 2.10; Si 2.93 0.29 -0.69; N -1.17 -0.97 -2.64; W -1.34 1.05 -2.60; N 1.77 -1.82 1.89; W 0.52 -0.61 3.07; Si 1.74 2.47 1.05; W -2.91 0.78 1.18; W -0.12 -2.58 -1.99; W 0.25 -3.11 1.33; N 0.52 2.57 2.21; Si 2.89 -0.42 1.82; W 1.77 0.44 -2.94; W -2.87 -1.24 -1.57"}}}, {"hop": 3, "cell": 2, "between_sites_of": "W", "no_binding": "Beside the vacancy the guest led to an arrangement that is lower for the host's own atom too, and that gain would count as binding.", "doubts": ["Some of these results are doubtful; see the notes after them."], "barrier_eV": {"r²SCAN": 0.35, "PBEsol": 0.33, "RPBE": 0.32}, "end_over_start_eV": {"r²SCAN": -0.05, "PBEsol": -0.04, "RPBE": 0.09}, "substitution_energy_eV": {"r²SCAN": 0.32, "PBEsol": 0.38, "RPBE": 0.37}, "log10_of_the_hop's_rate_per_s": {"100 °C": {"r²SCAN": 8.1, "PBEsol": 8.4, "RPBE": 8.6, "spread": 0.5}, "400 °C": {"r²SCAN": 10.5, "PBEsol": 10.6, "RPBE": 10.8, "spread": 0.3}}, "host_settled_by_eV": {"r²SCAN": 0.34}, "in_r²SCAN": {"with_no_vacancy": {"distance_from_the_site_Å": 0.4, "neighbours": {"N": {"count": 3, "shortest_Å": 1.97, "mean_Å": 2.08}, "Si": {"count": 2, "shortest_Å": 2.57, "mean_Å": 2.62}, "W": {"count": 4, "shortest_Å": 2.66, "mean_Å": 2.86}}, "charge_e": 0.91, "volume_Å³": 11.7, "moment_μB": 0.0, "cell's_moment_μB": 0.6}, "at_the_start": {"neighbours": {"N": {"count": 2, "shortest_Å": 1.92, "mean_Å": 1.95}, "Si": {"count": 2, "shortest_Å": 2.62, "mean_Å": 2.67}, "W": {"count": 3, "shortest_Å": 2.56, "mean_Å": 3.0}}, "charge_e": null, "moment_μB": 0.0, "atoms_near": "N 1.50 -0.79 0.90; N -0.01 -1.34 -1.48; N 0.25 1.17 -2.11; W -2.33 -0.04 1.05; Si -1.10 2.25 0.77; Si 0.88 -0.36 -2.54; Si -1.68 -1.61 -1.61; N -2.17 -1.89 0.08; N 1.51 1.70 2.21; W 0.33 2.93 -1.28; W 2.94 -1.29 -0.41; N -2.53 -0.12 -2.35; N 2.61 -0.44 -2.25; W 1.74 -2.30 2.07; W 2.98 0.32 1.93"}, "at_the_top": {"neighbours": {"N": {"count": 2, "shortest_Å": 1.9, "mean_Å": 2.09}, "Si": {"count": 1, "shortest_Å": 2.42, "mean_Å": 2.42}, "W": {"count": 5, "shortest_Å": 2.67, "mean_Å": 3.01}}, "charge_e": 0.75, "volume_Å³": 14.1, "moment_μB": 0.0, "atoms_near": "N 1.27 -1.34 0.44; N 1.17 1.11 1.61; Si -1.48 1.91 0.17; N -0.21 -1.77 -1.93; W -2.56 -0.61 0.44; N 0.00 0.74 -2.79; W 1.77 2.35 0.22; W 0.07 2.39 -1.81; W 2.81 -0.25 1.40; Si 0.62 -0.84 -3.03; W 2.57 -1.77 -0.98; N -2.41 -2.38 -0.46; Si -1.86 -2.06 -2.14; N 2.14 2.21 -1.83; W 1.52 -2.84 1.59"}, "moving_most_across_the_top": "the guest", "at_the_end": {"neighbours": {"N": {"count": 3, "shortest_Å": 1.95, "mean_Å": 2.07}, "W": {"count": 5, "shortest_Å": 2.59, "mean_Å": 3.05}}, "charge_e": 1.05, "volume_Å³": 12.7, "moment_μB": 0.0}, "jump_Å": 2.23, "neighbours_left_behind": 5, "other_atoms_that_moved_over_1_Å": [], "band": [[0.0, 0.0], [0.3, 0.06], [0.8, 0.35], [1.1, 0.25], [1.5, 0.12], [1.9, 0.05], [2.2, -0.03]], "other_bands'_tops_eV": ["0.35"], "moved_with_spin": false, "rise_in_the_cell's_pressure_from_start_to_top_GPa": -0.19, "estimated_change_at_a_relaxed_volume_eV": {"barrier": 0.01}}, "notes_on_the_results": {"doubts": ["The host settled by 0.3 eV around this guest, so its cell is no longer quite the one that other guests met."]}}, {"hop": 4, "cell": 3, "between_sites_of": "W", "no_binding": "Beside the vacancy the guest led to an arrangement that is lower for the host's own atom too, and that gain would count as binding.", "barrier_eV": {"r²SCAN": 0.93, "PBEsol": 0.93, "RPBE": 0.89}, "end_over_start_eV": {"r²SCAN": 0.66, "PBEsol": 0.75, "RPBE": 0.75}, "substitution_energy_eV": {"r²SCAN": -0.12, "PBEsol": -0.09, "RPBE": -0.03}, "log10_of_the_hop's_rate_per_s": {"100 °C": {"r²SCAN": 0.3, "PBEsol": 0.4, "RPBE": 0.9, "spread": 0.6}, "400 °C": {"r²SCAN": 6.2, "PBEsol": 6.2, "RPBE": 6.5, "spread": 0.3}}, "host_settled_by_eV": {"r²SCAN": 0.08}, "in_r²SCAN": {"with_no_vacancy": {"distance_from_the_site_Å": 0.4, "neighbours": {"N": {"count": 2, "shortest_Å": 1.93, "mean_Å": 2.0}, "Si": {"count": 1, "shortest_Å": 2.59, "mean_Å": 2.59}, "W": {"count": 5, "shortest_Å": 2.59, "mean_Å": 2.82}}, "charge_e": 0.75, "volume_Å³": 12.5, "moment_μB": 0.0}, "at_the_start": {"neighbours": {"N": {"count": 3, "shortest_Å": 1.91, "mean_Å": 1.93}, "W": {"count": 4, "shortest_Å": 2.84, "mean_Å": 3.01}}, "charge_e": 1.35, "volume_Å³": 10.4, "moment_μB": 0.0, "atoms_near": "N 1.69 -0.88 0.13; N 0.33 1.77 0.64; N -0.09 0.13 -1.98; N 0.04 -1.52 2.02; W -2.05 0.63 -1.86; Si -1.11 2.65 0.58; W -1.56 -0.35 2.50; Si -1.08 -2.77 0.24; W 1.27 -2.64 0.90; Si 0.89 -0.97 -2.84; W -2.93 -1.19 -0.10; Si 1.82 2.54 0.72; Si 3.05 -0.90 -0.89; N -2.26 1.82 1.63"}, "at_the_top": {"neighbours": {"N": {"count": 3, "shortest_Å": 1.84, "mean_Å": 1.98}, "W": {"count": 2, "shortest_Å": 2.59, "mean_Å": 2.85}}, "charge_e": 1.32, "volume_Å³": 12.0, "moment_μB": 0.0, "atoms_near": "N -0.03 1.79 -0.44; N 1.35 -1.05 -0.73; N -0.64 -1.99 0.76; W -2.02 -0.47 1.55; Si 1.48 2.49 -0.31; N -0.50 -0.06 -2.95; Si -1.52 2.56 -0.42; N 2.62 1.47 0.50; W 1.02 -2.93 -0.19; N -2.61 1.66 0.65; Si -1.44 -2.76 -0.78; N 1.53 -0.59 2.82; Si 2.62 -1.04 -1.86"}, "moving_most_across_the_top": "the guest", "at_the_end": {"neighbours": {"N": {"count": 5, "shortest_Å": 1.88, "mean_Å": 2.04}, "Si": {"count": 1, "shortest_Å": 2.68, "mean_Å": 2.68}, "W": {"count": 3, "shortest_Å": 2.97, "mean_Å": 3.07}}, "charge_e": 1.71, "volume_Å³": 8.8, "moment_μB": 0.0}, "jump_Å": 2.2, "neighbours_left_behind": 3, "other_atoms_that_moved_over_1_Å": [], "band": [[0.0, 0.0], [0.1, 0.1], [0.6, 0.69], [1.1, 1.01], [1.7, 0.85], [2.1, 0.78], [2.2, 0.71]], "moved_with_spin": false, "rise_in_the_cell's_pressure_from_start_to_top_GPa": 0.27, "estimated_change_at_a_relaxed_volume_eV": {"barrier": 0.01}}}], "run_times": ["r²SCAN relaxations and elastic bands in our DFT code, for a hop into a vacancy, 4 runs (111 atoms): 37 to 59 s each on one H200.", "searches for lower electronic states, and single points in r²SCAN, PBEsol and RPBE, in our DFT code, 6 runs (111 to 112 atoms): 36 to 115 s each on one H200.", "a search for paths on the learned potential PET-MAD-S 1.6, 4 runs (111 atoms): 525 to 617 s each on 4 vCPUs (AMD EPYC).", "r²SCAN relaxations and elastic bands in our DFT code, for a hop into a vacancy, 4 runs (111 atoms): 24 to 39 s each on one H100.", "searches for lower electronic states, and single points in r²SCAN, PBEsol and RPBE, in our DFT code, 11 runs (111 to 112 atoms): 33 to 128 s each on one H100.", "r²SCAN relaxations in our DFT code, of a guest on the host's site, 4 runs (112 atoms): 184 to 247 s each on 8 vCPUs (AMD EPYC, AMD EPYC 9755, Intel Xeon).", "r²SCAN relaxation of an element's crystal in our DFT code, 2 runs (1 to 4 atoms): 9 to 23 s each on 8 vCPUs (AMD EPYC).", "PBEsol relaxation of an element's crystal in our DFT code, 2 runs (1 to 4 atoms): 7 to 18 s each on 8 vCPUs (AMD EPYC).", "RPBE relaxation of an element's crystal in our DFT code, 2 runs (1 to 4 atoms): 8 to 18 s each on 8 vCPUs (AMD EPYC)."]}